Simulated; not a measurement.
{"formula": "SrHg2O2Cl2", "space_group": "P2_1/c", "property": "point defect", "of": {"defect": "F on O's site", "site": ["O", "4e", 0.3266, 0.0767, 0.9972]}, "method": {"name": "DD-RSH-CAM supercell at one k-point, with the atoms held where r²SCAN left them after a search in PBEsol, and corrected for its size", "program": "VASP 6.6.1, with our DFT code for the band gap and the permittivities, and pydefect 0.10.1 for the correction", "known_error": "Seventeen donors' levels were 0.19 eV from measured ones on average, but the six deeper than 0.1 eV were 0.4 off and the worst 1.7."}, "notes": ["VASP then ran DD-RSH-CAM on four of the defect's structures and on the perfect cell, with the atoms held. Those are the states that were stable in r²SCAN or might become so, and the hybrid hasn't tested any other charge. The valence-band top is the perfect cell's highest level, moved by r²SCAN's step from its k-point to the true top, and the gap of 4.3 eV is DD-RSH-CAM's by our DFT code. These values leave out spin–orbit coupling, which narrows the ground state's gap by 0.03 eV. DD-RSH-CAM's share of exact exchange falls from 100% at short range to 25% at long range, which is the inverse of the crystal's electronic permittivity, and is half way between at 0.4 Å.", "Only the nearest neighbours are listed, so longer bonds may be left out.", "In our tests on nine oxides of Zn, Cd or main-group metals, DD-RSH-CAM's gap was always wider than the measured one, by 0.7 eV on average. So this gap may be too wide, and levels may lie nearer one edge or both than is given.", "The remaining notes are on the crystal's structure and ground state.", "The gap in r²SCAN is typically 20 to 30% too narrow, by our tests."], "values": {"host_band_gap_eV": 4.27, "stable_charges": [1, -1], "transition_levels": [{"charges": "+1/-1", "above_valence_band_eV": 3.05, "below_conduction_band_eV": 1.23}]}, "structure": {"cell": {"a": 8.297, "b": 7.103, "c": 11.597, "beta": 122.32}, "sites": [["Sr", "4e", 0.1523, 0.1236, 0.3752], ["Hg", "4e", 0.233, 0.5629, 0.6051], ["Hg", "4e", 0.397, 0.6696, 0.3658], ["O", "4e", 0.1522, 0.6827, 0.7288], ["O", "4e", 0.3266, 0.0767, 0.9972], ["Cl", "4e", 0.0924, 0.1777, 0.6273], ["Cl", "4e", 0.4572, 0.6024, 0.1137]], "relaxed_in": "r²SCAN", "starting_structure": "a calculated one from the Materials Project"}, "ground_state": {"method": "r²SCAN", "program": "our DFT code", "energy_above_hull_meV_per_atom": 0, "magnetic_order": "none"}, "notes_on_the_results": {"notes": ["Charges from +1 to −1 were calculated, in a supercell of 56 atoms whose images lie 10.9 Å apart. There, at one mean-value k-point, away from Γ, VASP relaxed 13 defect structures with PBEsol, and then, with r²SCAN, the best at each charge that the defect held. A relaxation stops, often at its first step in the second functional, once it is predicted to gain under 4 meV more in the first or 8 meV in the second, and that gain is counted. One that runs out of steps may have up to 50 meV left. The size correction (after Kumagai and Oba) uses a static permittivity of 9.7 to 10.9 by axis. Of two sites it is on the one that is lowest at a charge of +1, by 0.24 eV in PBEsol. Its other charges were started only there, and on another site its levels may differ.", "As the Fermi level rises through the gap, the defect's charge goes from +1 to −1. (+1/−1) lies 3.05 eV above the valence-band top and 1.23 eV below the conduction-band bottom. It takes more than one electron at once (negative U), and there the charge 0 lies 0.59 eV higher.", "Counting from the valence-band top, the study from r²SCAN's energies, in HSE06's gap of 3.1 eV, has (+1/−1) at 2.06 eV. That puts (+1/−1) 1.02 eV below HSE06's conduction-band bottom.", "At a charge of +1, it has 2 Hg at 2.17 to 2.65 Å and 1 Sr at 2.49 Å, where O had 2 Hg at 2.05 to 2.08 Å and 1 Sr at 2.54 Å, and one Hg atom has moved 0.8 Å away from the defect's site. At a charge of −1, it has 2 Sr at 2.44 to 2.50 Å, 2 Hg at 2.52 to 2.65 Å and 2 O at 2.62 to 2.92 Å, where O had 3 Hg at 2.05 to 2.58 Å and 1 Sr at 2.54 Å (of which 1 Hg is now 3.51 Å away), and lies 1.5 Å off the site."]}, "run_times": {"this_property": ["Our DFT code, r²SCAN DFPT permittivity and Born charges with their ground state (28 atoms, 36 k-points, further k-points of its own for the field's response): 58 s on 16 vCPUs (AMD EPYC 9R45).", "Our DFT code, RPA@r²SCAN dielectric matrix at one q-point with its ground state (28 atoms, 2 k-points, 2,409 empty bands, 100 eV screening cutoff): 2.4 min on 16 vCPUs (AMD EPYC).", "Our DFT code, DD-RSH-CAM single point (28 atoms, 18 k-points): 2.5 min on 32 vCPUs (Intel Xeon).", "Our DFT code, DD-RSH-CAM's screened stand-in single point with band energies (28 atoms, 18 k-points, bands at 1 k-point): 2.3 min on 32 vCPUs (AMD EPYC).", "Our DFT code, r²SCAN single point (28 atoms, 18 k-points): 21 s on 4 vCPUs (Intel Xeon).", "Our DFT code, HSE06 single point with band energies (28 atoms, 18 k-points, bands at 1 k-point): 3.6 min on 32 vCPUs (Intel Xeon).", "Our DFT code, r²SCAN single point with band energies (28 atoms, 36 k-points, bands at 4 k-points): 13 s on 16 vCPUs (AMD EPYC).", "Our DFT code, r²SCAN DFPT Γ-point phonons, permittivity and Born charges with their ground state (28 atoms, 36 k-points, further k-points of its own for the field's response): 4.4 min on 16 vCPUs (Intel Xeon).", "pydefect, finite-size charge corrections, 20 runs: 2 to 4 s each on 4 vCPUs, summing to 51 s.", "Its runs, timed or not, include those on the perfect crystal, and the semilocal search for the defect's structures."]}}